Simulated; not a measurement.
{"formula": "Ga2(SeO4)3", "space_group": "R-3", "property": "large polarons", "method": {"name": "r²SCAN, by Fröhlich's model and Feynman's solution of it, from the band masses, the Born charges and the vibrations at Γ", "program": "dft", "known_error": "In our tests on six simple semiconductors and halides, the electrons' coupling lay within 20% of the value that follows from measurements in five (listed by Devreese, arXiv:cond-mat/0004497) and was half of it in CuCl (whose measured phonon we took from memory), and holes, edges of d or f bands and compounds of Pb, Bi or Po weren't tested."}, "notes": ["Spin–orbit coupling is left out. Where an edge is made of the levels of Se, other than s levels, it can change that carrier's mass severalfold, and the other values change with the mass.", "Masses are in electron masses, at the polar phonons' energy from each band edge, and α is the Fröhlich coupling. The model leaves out short-range forces, which can trap a carrier whatever its α.", "Here k is in the reciprocal vectors of the cell that is given.", "The remaining notes are on the crystal's structure and ground state.", "The gap in r²SCAN is typically 20 to 30% too narrow, by our tests."], "values": {"electron_frohlich_coupling": 2.32, "electron_polaron_binding_meV": 136, "electron_polaron_mass_m_e": 0.84, "hole_frohlich_coupling": 9.92, "hole_polaron_binding_meV": null, "hole_polaron_mass_m_e": null, "mean_longitudinal_polar_phonon_meV": 57}, "structure": {"cell": {"a": 8.386, "c": 22.788}, "sites": [["Ga", "6c", 0, 0, 0.1428], ["Ga", "6c", 0, 0, 0.3496], ["Se", "18f", 0.0022, 0.2894, 0.7489], ["O", "18f", 0.0151, 0.8088, 0.1874], ["O", "18f", 0.045, 0.1994, 0.0879], ["O", "18f", 0.0965, 0.221, 0.3985], ["O", "18f", 0.0994, 0.2216, 0.6995]], "relaxed_in": "r²SCAN", "starting_structure": "a calculated one from the Materials Cloud three-dimensional crystals database, as copied in the data set Massive Atomic Diversity"}, "ground_state": {"method": "r²SCAN", "program": "dft", "energy_above_hull_meV_per_atom": 0, "magnetic_order": "none"}, "notes_on_the_results": {"notes": ["ε∞ is 3.00 and ε₀ is 7.42, and 1/ε∞ − 1/ε₀, as a mean over directions, is 0.199. The longitudinal polar modes that screen most lie between 27 and 120 meV. One mean stands for them only roughly.", "Electrons, at Γ: the conductivity mass is 0.53, and α uses ⟨√m⟩² = 0.52. Summed over the polar modes, α is 2.32, and with a mean phonon of 57 meV the length √(ħ/2mω) is 11.4 Å. The polaron is bound by 136 meV, and its mass is 0.84.", "Holes, at a point near k = (0.09, −0.06, 0.61): the conductivity mass is 9.6, and α uses ⟨√m⟩² = 9.5, over 2 bands. Summed over the polar modes, α is 9.92, and with a mean phonon of 57 meV the length √(ħ/2mω) is 2.7 Å. The polaron is bound by 756 meV, and its mass is 1100. The bands' mixing, which is left out, would make the polaron heavier. By direction and band, the masses run from about 2.9 to 22 or more, so one mass stands for them only roughly. The polaron's binding and mass count as no value, since so strongly coupled a carrier may well trap itself and hop, which a large polaron's model doesn't describe. Many carriers would lie further from the edge than the band was followed, so the conductivity mass and the polaron's mass are rough.", "Each band within 0.12 eV of an edge is calculated out to 0.4 Å⁻¹ from it, and interpolated smoothly between the calculated directions. The conductivity mass is from the carriers' mean squared speed in those bands, by Boltzmann's weights. Their kT is set to two fifths of the phonons' energy, so that a parabolic band's current would be carried at that energy.", "For the coupling and the range of masses, a band is taken as a parabola in each direction, which understates α and the polaron's mass where it flattens further out. Where it doesn't reach the phonons' energy, the parabola is fitted where it comes nearest to that, and is rough. In the coupling, a split-off band counts by its Boltzmann factor at 300 K, or is left out if it's over 0.04 eV away and flat in some direction. A polaron's mass is the conductivity mass times the factor that Feynman's whole solution gives for the ellipsoid that best fits its band."]}, "run_times": {"this_property": ["r²SCAN DFPT Γ-point phonons, permittivity and Born charges with their ground state (34 atoms, 25 k-points, further k-points of its own for the field's response): 61 s on 16 vCPUs (AMD EPYC).", "r²SCAN single point with band energies, 2 runs (34 atoms, 25 k-points): 22 s (bands at 77 k-points) and 68 s (bands at 393 k-points) on 16 vCPUs.", "r²SCAN single point with band energies (34 atoms, 25 k-points, bands at 1 k-point): 19 s on 4 vCPUs (Intel Xeon).", "Together these used 42 vCPU-minutes."]}}